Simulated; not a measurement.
{"formula": "Y4RhCu2Zn", "space_group": "R-3m", "property": "electric field gradients and quadrupole couplings", "method": {"name": "r²SCAN", "program": "dft", "known_error": "In our tests on 74 crystals, 83 quadrupole couplings of various elements lay typically 10% from the measured ones, and within 25% four times in five, though small ones can be far off."}, "notes": ["The gradients are for atoms at rest. Vzz is the tensor's principal value of largest size. A coupling is the size of eQVzz/h, for the isotope's tabulated quadrupole moment Q (Stone, IAEA, INDC(NDS)-0833, 2021). A site's number counts its element's sites in the structure's order."], "caution": "Some of these results are doubtful; see the notes after them.", "values": {"sites": {"Y1": {"Vzz_1e21_V_per_m2": -1.21, "asymmetry": 0.0}, "Y2": {"Vzz_1e21_V_per_m2": 0.83, "asymmetry": 0.0}, "Rh": {"Vzz_1e21_V_per_m2": 1.4, "asymmetry": 0.0}, "Cu": {"Vzz_1e21_V_per_m2": 0.18, "asymmetry": 0.0, "Vzz_axis": "along c (towards a neighbouring Y)", "isotope": "63Cu", "quadrupole_coupling_size_MHz": 0.959, "highest_NQR_line_MHz": 0.479}, "Zn": {"Vzz_1e21_V_per_m2": -1.36, "asymmetry": 0.0, "isotope": "67Zn", "quadrupole_coupling_size_MHz": 4.01, "highest_NQR_line_MHz": 1.2}}}, "structure": {"cell": {"a": 4.919, "c": 24.055}, "sites": [["Y", "6c", 0, 0, 0.1212], ["Y", "6c", 0, 0, 0.3718], ["Rh", "3a", 0, 0, 0], ["Cu", "6c", 0, 0, 0.2453], ["Zn", "3b", 0, 0, 0.5]], "relaxed_in": "r²SCAN", "starting_structure": "a calculated one from the Alexandria database"}, "ground_state": {"method": "r²SCAN", "program": "dft", "energy_above_hull_meV_per_atom": 13, "magnetic_order": "none"}, "notes_on_the_results": {"notes": ["At Cu, a coarser mesh of k-points changes the gradient by 16%.", "By Löwdin's projections, Cu's d orbitals hold 9.72 electrons, and dxy + dx²−y² − (dxz + dyz)/2 − dz² is 0.00, with z along the axis of Vzz. These counts move charge from anions to cations, so they compare only between sites with like neighbours, and to about 0.03 electron. A positive imbalance makes Vzz more positive, but uneven p orbitals, which aren't counted, often outweigh it.", "At Y1, Y2, Rh and Zn, a coarser mesh of k-points may change the gradient by up to a quarter, or by 0.04 × 10²¹ V/m² where it is small."]}, "run_times": {"this_property": ["r²SCAN single point with electric field gradients, 2 runs (8 atoms): 11 s (1,323 k-points) and 20 s (2,704 k-points) on 16 vCPUs (AMD EPYC).", "r²SCAN single point (8 atoms, 500 k-points): 20 s on 4 vCPUs (AMD EPYC).", "Together these used 9.6 vCPU-minutes."]}}